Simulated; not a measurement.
{"formula": "Ba3V(BO3)3", "space_group": "R-3", "property": "relaxed structure and formation energy", "method": {"name": "r²SCAN+U (U = 1 eV on V)", "program": "dft", "known_error": "On oxides and halides with a U in our tests, it missed measured formation enthalpies by 0.03 eV per atom and volumes by 1% on average. Its competing phases and elements may have used any of our builds. Put on one zero, their energies agreed within 0.13 meV per atom in nine of ten, but about one magnetic run in fifty ended in another state."}, "notes": ["A learned potential took the relaxation's first steps, and DFT finished it. No distortion of lower symmetry was looked for, except any that an order of spins or orbitals brings, so the crystal may be unstable against one.", "The hull is built from a list of measured and predicted phases of these elements, in the same method. Most of those were relaxed by a learned potential and then loosely by DFT, which in a few left the potential's cell as it was.", "The energies of the metals with a U, and of O₂, F₂ and Cl₂, each have a shift that is fitted to measured formation enthalpies.", "A label such as V1 counts that element's sites, in the structure's order.", "The formation energy is relative to bcc Ba, V's fitted energy, α-rhombohedral B and O₂'s fitted energy.", "Our list of phases has no other structure of this formula, so none was compared.", "In our tests on oxides, the gap in r²SCAN with a U missed measured ones by 0.5 eV on average, and was about as often too wide as too narrow.", "r²SCAN+U can choose the wrong magnetic order, or give one to a crystal that really has none."], "caution": "Some of these results are doubtful; see the notes after them.", "values": {"formation_energy_eV_per_atom": -2.994, "energy_above_hull_meV_per_atom": 0, "band_gap_eV": 1.51, "gap_is_direct": false, "least_direct_gap_eV": 1.53, "density_g_per_cm3": 4.98, "volume_Å3_per_atom": 13.31, "magnetic_order": "ferromagnetic", "kind_of_order_is_decided_in_this_method": false, "net_moment_μB_per_formula_unit": 2.0, "dimensions_of_bonding": 3, "is_polar": false, "nearest_neighbours_Å": {"B–O": 1.37, "V–O": 2.02, "Ba–O": 2.7}, "neighbours": {"Ba": "9 O at 2.70 to 2.92 Å [1 more O at 3.64 Å]", "V1": "6 O at 2.07 Å [VO₆ octahedron, angles 86 to 94°]", "V2": "6 O at 2.02 Å [VO₆ octahedron]", "B": "3 O (1 at 1.37 and 2 at 1.39 Å)", "O1": "1 B at 1.37 Å and 4 Ba at 2.70 to 2.88 Å", "O2": "1 B at 1.39 Å, 1 V at 2.07 Å (B–O–V 115°) and 2 Ba at 2.72 and 2.92 Å", "O3": "1 B at 1.39 Å, 1 V at 2.02 Å (B–O–V 137°) and 3 Ba (1 at 2.79, 1 at 2.87 and 1 at 2.90 Å)"}, "shortest_distances_of_other_pairs_Å": {"Ba–B": 3.02, "Ba–V": 3.52, "Ba–Ba": 3.92}, "lowest_mixture_of_other_formulas": [{"formula": "Ba3(BO3)2", "space_group": "C2/c", "share_of_atoms": 0.438, "formation_energy_eV_per_atom": -3.107, "structure_is_from": "our own calculations"}, {"formula": "BaB2O4", "space_group": "P2_1/c", "share_of_atoms": 0.378, "formation_energy_eV_per_atom": -2.987, "structure_is_from": "our own calculations"}, {"formula": "BaV10O15", "space_group": "Cmce", "share_of_atoms": 0.148, "formation_energy_eV_per_atom": -2.559, "structure_is_from": "the Materials Project"}, {"formula": "Ba3V2O8", "space_group": "R-3m", "share_of_atoms": 0.037, "formation_energy_eV_per_atom": -3.077, "structure_is_from": "the Materials Project"}], "energy_above_that_mixture_meV_per_atom": -14}, "structure": {"cell": {"a": 12.641, "c": 9.233}, "sites": [["Ba", "18f", 0.0388, 0.4714, 0.3035], ["V", "3a", 0, 0, 0], ["V", "3b", 0, 0, 0.5], ["B", "18f", 0.0532, 0.1794, 0.233], ["O", "18f", 0.014, 0.258, 0.1897], ["O", "18f", 0.0286, 0.8872, 0.1379], ["O", "18f", 0.0461, 0.1503, 0.3791]], "relaxed_in": "r²SCAN+U (U = 1 eV on V)", "before_relaxation": {"source": "a guess, made by putting other elements into another crystal's structure, and relaxing or resizing it with learned potentials", "space_group": "R-3", "cell": {"a": 12.653, "c": 9.237}, "sites": [["Ba", "18f", 0.0382, 0.471, 0.3021], ["V", "3a", 0, 0, 0], ["V", "3b", 0, 0, 0.5], ["B", "18f", 0.0509, 0.1781, 0.2334], ["O", "18f", 0.0089, 0.2545, 0.1901], ["O", "18f", 0.0302, 0.8888, 0.1378], ["O", "18f", 0.0466, 0.1512, 0.3804]]}}, "notes_on_the_results": {"notes": ["Through its 9 O, Ba shares faces with 2 Ba and 1 V, edges with 5 Ba and 3 B, and corners with 4 Ba, 2 V and 3 B. Through its 6 O, V1 shares corners with 12 Ba and 6 B. Through its 6 O, V2 shares faces with 6 Ba, and corners with 6 B. Through its 3 O, B shares edges with 3 Ba, and corners with 3 Ba and 2 V.", "The BaB₂O₄ in the mixture lies 8 meV per atom below a measured form, which is in space group R3c (COD 2015570).", "The relaxed crystal is itself among the listed phases, one built by analogy with a form of Ba₃InB₃O₉.", "The magnetic order is undecided, since the lowest states are too close to rank with confidence.", "Occupations of the d shells' natural orbitals, out of 1 for each spin, with U = 1 eV on V: V1, majority 0.99 × 2, 0.22 × 2, 0.13 and minority 0.19 × 2, 0.09, 0.06 × 2; V2, majority 0.99 × 2, 0.24 × 2, 0.10 and minority 0.21 × 2, 0.08 × 3.", "The electrons with a U may settle in several states, and this is the lowest that a search found in this cell.", "The band gap is indirect, from Γ to a point near k = (1, 0, 0.01). Both edges of the gap belong to the majority spin. The least direct gap within one spin lies at the zone-boundary point k = (0.5, 0.5, 0). Here k is in the reciprocal axes of the conventional cell."]}, "run_times": {"relaxation_and_ground_state": ["The learned potential PET-OMat, first guess at the structure, which DFT may not use (32 atoms): 16 s on 4 vCPUs (AMD EPYC).", "r²SCAN+U single point, 14 runs (spin-polarised): from 8 s (32 atoms, 3×3×3 k-mesh) to 84 s (64 atoms, 64 k-points) on 16 vCPUs (AMD EPYC), summing to 4.8 min.", "r²SCAN+U search for the lowest filling of the orbitals, 2 runs (32 atoms, 2×2×2 k-mesh, spin-polarised, light settings): 20 s to 2.6 min each on 4 vCPUs (AMD EPYC).", "r²SCAN+U relaxation (32 atoms, 3×3×3 k-mesh, spin-polarised, 6 steps): 20 s on 16 vCPUs (AMD EPYC).", "r²SCAN+U single point (32 atoms, 3×3×3 k-mesh, light settings): 24 s on 4 vCPUs (AMD EPYC).", "r²SCAN+U single point with band energies, 2 runs (32 atoms, 128 k-points, spin-polarised): 39 s (bands at 50 k-points) and 42 s (bands at 38 k-points) on 16 vCPUs (AMD EPYC).", "Together these used 2.0 vCPU-hours."]}}